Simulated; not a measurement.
{"formula": "K4Nb6O17", "space_group": "Pnma", "property": "the optical frequencies, with the atoms that move in each", "method": {"name": "lattice dynamics at Γ, starting from the crystal as relaxed in PBEsol", "program": "our DFT code", "run_in": "PBEsol", "as_run": ["Our DFT code calculated the vibrations at Γ by perturbation theory in PBEsol, for the relaxed crystal."], "in_general": "The harmonic frequencies at the zone centre of the primitive cell are calculated in the ground state's own method and magnetic order, for a metal or an insulator. They leave out the longitudinal shift, anharmonicity and the rest of the zone, so they can't show that a crystal is stable. Against 15 or more crystals' measurements, r²SCAN's and HSE06's highest frequency was typically 2 or 3% off, more if soft. Our DFT code gives the force constants, or VASP the forces on displaced atoms, from which our own scripts take them. The scripts impose the crystal's symmetry and the acoustic sum rule, and find the modes."}, "notes": ["Our DFT code calculated the vibrations at Γ by perturbation theory in PBEsol, for the relaxed crystal."], "caution": "Some of these results are doubtful; see the notes after them.", "structure": {"cell": {"a": 33.014, "b": 7.824, "c": 6.464}, "sites": [["K", "4c", 0.0183, 0.25, 0.2285], ["K", "4c", 0.084, 0.25, 0.6641], ["K", "4c", 0.2173, 0.25, 0.3393], ["K", "4c", 0.2814, 0.25, 0.8417], ["Nb", "4c", 0.4047, 0.25, 0.353], ["Nb", "4c", 0.4513, 0.25, 0.8083], ["Nb", "8d", 0.1256, 0.0069, 0.2293], ["Nb", "8d", 0.1746, 0.0026, 0.7865], ["O", "4c", 0.0036, 0.25, 0.6327], ["O", "4c", 0.12, 0.25, 0.207], ["O", "4c", 0.1694, 0.25, 0.7691], ["O", "4c", 0.3423, 0.25, 0.2785], ["O", "4c", 0.3808, 0.25, 0.69], ["O", "4c", 0.429, 0.25, 0.0994], ["O", "4c", 0.4546, 0.25, 0.5043], ["O", "8d", 0.0676, 0.5112, 0.2997], ["O", "8d", 0.1087, 0.5119, 0.9053], ["O", "8d", 0.1483, 0.0029, 0.4916], ["O", "8d", 0.1792, 0.5024, 0.0861], ["O", "8d", 0.2255, 0.5249, 0.7021]], "relaxed_in": "PBEsol", "starting_structure": "a measured one from the Crystallography Open Database"}, "values": {"lowest_optical_vibration_at_Γ_in_cm⁻¹": 18, "highest_vibration_at_Γ_without_the_longitudinal_shift_in_cm⁻¹": 902}, "notes_on_the_results": {"notes": ["Optical vibrations at Γ in cm⁻¹, each with the element that has the largest share of its kinetic energy: 18 (58% Nb), 19 (58% Nb), 21 (60% Nb), 22 (59% Nb), 27 (62% Nb), 31 (64% Nb), 38 (57% Nb), 42 (60% Nb), 56 (55% Nb), 65 (87% K), 65 (97% K), 65 (96% K), 65 (81% K), 65 (85% K), 66 (81% K), 67 (45% Nb), 69 (52% Nb), 70 (64% Nb), 71 (63% Nb), 73 (68% K), 74 (68% K), 77 (80% K), 77 (55% Nb), 78 (63% Nb), 80 (79% K), 81 (78% Nb), 81 (76% Nb), 82 (73% K), 82 (53% Nb), 84 (53% Nb), 86 (61% K), 90 (49% K), 90 (74% K), 91 (57% K), 91 (69% K), 91 (91% K), 91 (58% K), 91 (81% K), 92 (76% K), 93 (78% K), 95 (79% K), 95 (64% Nb), 95 (58% Nb), 95 (60% Nb), 95 (80% K), 95 (59% Nb), 98 (83% K), 99 (90% K), 100 (86% K), 103 (79% K), 105 (83% K), 105 (63% K), 106 (45% Nb), 106 (83% K), 106 (81% K), 107 (70% K), 107 (45% K), 107 (81% K), 108 (76% K), 111 (78% K), 111 (79% K), 111 (71% O), 112 (51% O), 112 (63% O), 113 (74% O), 117 (78% K), 117 (57% K), 117 (77% K), 121 (54% O), 125 (68% K), 130 (58% Nb), 130 (57% Nb), 131 (52% Nb), 131 (51% Nb), 133 (49% K), 135 (45% O), 136 (61% O), 137 (62% O), 140 (40% K), 140 (76% K), 140 (41% K), 141 (60% K), 141 (47% K), 145 (49% O), 147 (52% K), 153 (63% O), 153 (62% O), 155 (63% O), 155 (61% O), 156 (45% O), 156 (56% O), 159 (58% O), 159 (49% O), 161 (58% O), 161 (41% O), 162 (43% O), 167 (42% O), 168 (89% O), 170 (75% O), 170 (90% O), 171 (77% O), 176 (74% O), 179 (68% O), 180 (65% O), 180 (65% O), 182 (64% O), 184 (61% O), 186 (76% O), 186 (83% O), 187 (60% O), 188 (76% O), 188 (58% O), 189 (84% O), 191 (78% O), 195 (72% O), 195 (84% O), 196 (85% O), 206 (57% O), 207 (60% O), 208 (52% O), 209 (56% O), 211 (50% Nb), 211 (58% O), 211 (63% O), 213 (50% O), 213 (58% O), 213 (60% O), 213 (59% O), 214 (65% Nb), 214 (51% Nb), 215 (49% Nb), 215 (50% Nb), 216 (60% Nb), 216 (48% Nb), 217 (64% O), 218 (69% O), 220 (71% O), 222 (81% O), 222 (77% O), 225 (80% O), 226 (78% O), 234 (85% O), 235 (80% O), 241 (61% O), 241 (71% O), 242 (75% O), 242 (72% O), 243 (74% O), 243 (57% O), 246 (58% O), 247 (86% O), 248 (86% O), 248 (54% O), 260 (72% O), 260 (70% O), 261 (73% O), 261 (81% O), 261 (72% O), 261 (53% O), 262 (75% O), 262 (62% O), 262 (54% O), 262 (56% O), 264 (82% O), 264 (82% O), 270 (85% O), 270 (84% O), 271 (84% O), 271 (84% O), 279 (75% O), 279 (76% O), 280 (76% O), 281 (77% O), 286 (84% O), 288 (87% O), 288 (82% O), 288 (84% O), 295 (60% O), 296 (65% O), 296 (61% O), 297 (63% O), 303 (82% O), 303 (85% O), 303 (83% O), 305 (86% O), 308 (93% O), 308 (93% O), 308 (93% O), 309 (93% O), 310 (80% O), 310 (80% O), 312 (75% O), 312 (75% O), 326 (75% O), 327 (76% O), 327 (75% O), 327 (75% O), 338 (87% O), 338 (88% O), 338 (86% O), 338 (89% O), 358 (66% O), 358 (66% O), 363 (72% O), 363 (71% O), 363 (97% O), 364 (97% O), 365 (98% O), 366 (98% O), 373 (60% Nb), 373 (52% Nb), 373 (55% Nb), 373 (53% Nb), 384 (68% O), 387 (61% O), 388 (61% O), 388 (62% O), 394 (90% O), 394 (90% O), 394 (90% O), 395 (90% O), 414 (79% O), 414 (79% O), 414 (75% O), 415 (79% O), 446 (96% O), 446 (96% O), 447 (96% O), 447 (96% O), 448 (90% O), 450 (90% O), 450 (90% O), 451 (90% O), 455 (85% O), 458 (89% O), 458 (89% O), 459 (89% O), 495 (80% O), 495 (80% O), 497 (80% O), 498 (80% O), 503 (92% O), 503 (92% O), 504 (92% O), 504 (92% O), 520 (90% O), 521 (94% O), 522 (95% O), 522 (95% O), 522 (92% O), 522 (95% O), 523 (91% O), 528 (95% O), 530 (93% O), 531 (95% O), 534 (90% O), 535 (91% O), 544 (90% O), 545 (90% O), 546 (91% O), 547 (90% O), 553 (86% O), 553 (87% O), 553 (86% O), 554 (87% O), 558 (88% O), 565 (88% O), 565 (88% O), 565 (89% O), 565 (89% O), 570 (85% O), 571 (85% O), 572 (85% O), 580 (90% O), 580 (90% O), 584 (90% O), 585 (90% O), 597 (92% O), 597 (92% O), 598 (92% O), 598 (92% O), 628 (90% O), 628 (89% O), 629 (89% O), 629 (89% O), 638 (87% O), 639 (87% O), 639 (87% O), 639 (87% O), 687 (92% O), 715 (93% O), 715 (93% O), 717 (94% O), 763 (88% O), 763 (88% O), 786 (88% O), 786 (88% O), 800 (94% O), 816 (94% O), 816 (94% O), 817 (95% O), 844 (91% O), 859 (84% O), 859 (84% O), 866 (94% O), 866 (94% O), 869 (94% O), 869 (94% O), 869 (86% O), 869 (85% O), 875 (99% O), 875 (99% O), 876 (99% O), 876 (99% O), 888 (94% O), 889 (92% O), 889 (86% O), 891 (95% O), 891 (95% O), 898 (88% O), 902 (85% O). In a polar crystal these are the transverse frequencies.", "The lowest frequency is too near zero to tell whether the crystal would distort, since for such a vibration a real one under 20 cm⁻¹ can't be told from an imaginary one.", "Each element's frequency in cm⁻¹, if one of its atoms moved in every primitive cell, all in step, with the other atoms held, as a root mean square over sites and directions: K 114, Nb 303 and O 471. The root mean square of all the frequencies at Γ, with the three acoustic ones as zero, is 402 cm⁻¹."], "on_the_method": {"caveats": ["The lowest frequency is too near zero to tell whether the crystal would distort, since for such a vibration a real one under 20 cm⁻¹ can't be told from an imaginary one."]}}, "run_times": {"this_calculation": ["Our DFT code, PBEsol DFPT Γ-point phonons with their ground state (108 atoms, 18 k-points): 2.3 h on 16 vCPUs (Intel Xeon)."]}}